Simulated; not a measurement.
{"formula": "Ni5CoSe12", "space_group": "C2/m", "property": "electric field gradients and quadrupole couplings", "method": {"name": "r²SCAN+rVV10", "program": "our DFT code", "known_error": "In our tests on 74 crystals, 83 quadrupole couplings of various elements lay typically 10% from the measured ones, and within 25% four times in five, though small ones can be far off."}, "notes": ["The gradients are for atoms at rest. Vzz is the tensor's principal value of largest size. A coupling is the size of eQVzz/h, for the isotope's tabulated quadrupole moment Q (Stone, IAEA, INDC(NDS)-0833, 2021). A site's number counts its element's sites in the structure's order."], "caution": "Some of these results are doubtful; see the notes after them.", "structure": {"cell": {"a": 6.101, "b": 10.562, "c": 10.606, "beta": 100.95}, "sites": [["Ni", "2a", 0, 0, 0], ["Ni", "4g", 0, 0.3334, 0], ["Ni", "4h", 0, 0.1667, 0.5], ["Co", "2d", 0, 0.5, 0.5], ["Se", "4i", 0.1298, 0, 0.3838], ["Se", "4i", 0.2946, 0, 0.8819], ["Se", "8j", 0.1278, 0.3341, 0.3838], ["Se", "8j", 0.206, 0.1665, 0.1183]], "relaxed_in": "r²SCAN+rVV10", "starting_structure": "a calculated one from the Alexandria database"}, "values": {"sites": {"Ni1": {"Vzz_1e21_V_per_m2": 1.39, "asymmetry": 0.07, "isotope": "61Ni", "quadrupole_coupling_size_MHz": 5.43, "highest_NQR_line_MHz": 2.72}, "Ni2": {"Vzz_1e21_V_per_m2": 1.38, "asymmetry": 0.02, "isotope": "61Ni", "quadrupole_coupling_size_MHz": 5.41, "highest_NQR_line_MHz": 2.71}, "Ni3": {"Vzz_1e21_V_per_m2": 1.4, "asymmetry": 0.0, "isotope": "61Ni", "quadrupole_coupling_size_MHz": 5.48, "highest_NQR_line_MHz": 2.74}, "Co": {"Vzz_1e21_V_per_m2": 2.34, "asymmetry": 0.0, "Vzz_axis": "at 59° to its shortest bond (to Se)", "isotope": "59Co", "quadrupole_coupling_size_MHz": 23.8, "highest_NQR_line_MHz": 5.09}, "Se1": {"Vzz_1e21_V_per_m2": -9.41, "asymmetry": 0.8}, "Se2": {"Vzz_1e21_V_per_m2": 4.17, "asymmetry": 0.02}, "Se3": {"Vzz_1e21_V_per_m2": -9.24, "asymmetry": 0.82}, "Se4": {"Vzz_1e21_V_per_m2": 4.0, "asymmetry": 0.02}}}, "ground_state": {"method": "r²SCAN+rVV10", "program": "our DFT code", "energy_above_hull_meV_per_atom": 11, "magnetic_order": "none"}, "notes_on_the_results": {"notes": ["By Löwdin's projections, Co's d orbitals hold 7.83 electrons, and dxy + dx²−y² − (dxz + dyz)/2 − dz² is 0.00, with z along the axis of Vzz. These counts move charge from anions to cations, so they compare only between sites with like neighbours, and to about 0.03 electron. A positive imbalance makes Vzz more positive, but uneven p orbitals, which aren't counted, often outweigh it.", "The gradient at Ni1, Ni2 and Ni3 is less sure than the known error says. In our repeats of gradients over 0.3 × 10²¹ V/m² that passed our other checks, our DFT code's and VASP's sizes differed by over a quarter at 17 of 48 sites of Ni and 12 of 44 of Ir, against 4% of all others.", "At Ni1, Ni2, Ni3, Se1, Se2, Se3 and Se4, a coarser mesh of k-points may change the gradient by up to a quarter, or by 0.04 × 10²¹ V/m² where it is small.", "Where the asymmetry is near 1, Vzz's sign and axis say little."]}, "run_times": {"this_property": ["Our DFT code, r²SCAN+rVV10 single point with electric field gradients, 2 runs (18 atoms): 38 s (288 k-points) and 48 s (540 k-points) on 16 vCPUs (Intel Xeon).", "Our DFT code, r²SCAN+rVV10 single point (18 atoms, 320 k-points): 61 s on 16 vCPUs (Intel Xeon).", "Together these used 39 vCPU-minutes."]}}